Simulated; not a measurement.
{"formula": "HfSeS", "space_group": "P2_1/m", "property": "refractive index and optical absorption", "method": {"name": "r²SCAN+rVV10 by independent particles, moved to HSE06's gap, without excitons, local fields, phonons or spin–orbit coupling", "program": "dft", "known_error": "In our tests on 54 crystals with direct gaps over 1.2 eV, it missed the refractive index measured below the gap by 3% on average, while Abbe numbers were about a quarter too high, and absorption near the edge was often only half the measured."}, "notes": ["Local fields would lower the index and the absorption most for light polarised perpendicular to its layers. In our tests on four layered semiconductors, that index less the one within the layers was 0.2 to 0.6 too high, so a large birefringence may be half the real one, and a small one many times too small or of the wrong sign.", "The onsets share the error of HSE06's gap. In our tests on 150 semiconductors to which it gave 1 to 4 eV, HSE06 missed the measured gap by 0.3 eV on average, and was up to about 1 eV too narrow in ionic ones.", "The remaining notes are on the crystal's structure and ground state.", "With spin–orbit coupling a gap in r²SCAN+rVV10 is usually too narrow, so it needn't be nearer the real one than the gap without."], "caution": "Some of these results are doubtful; see the notes after them.", "structure": {"cell": {"a": 6.388, "b": 3.691, "c": 6.099, "beta": 90.73}, "sites": [["Hf", "2e", 0.2452, 0.25, 0.0035], ["Se", "2e", 0.5867, 0.25, 0.2583], ["S", "2e", 0.9137, 0.25, 0.7671]], "relaxed_in": "r²SCAN+rVV10", "starting_structure": "a calculated one from the Alexandria database"}, "values": {"refractive_index_at_long_wavelengths": 2.94, "electronic_permittivity": 8.64, "refractive_index_at_589_nm": 3.56, "refractive_index_at_589_nm_by_polarisation": {"along c": 3.05, "along a": 3.75, "along b": 3.82}, "birefringence_at_long_wavelengths": 0.453, "birefringence_at_589_nm": 0.769, "abbe_number": null, "onset_of_direct_absorption_at_1_per_μm_eV": 2.33, "onset_above_band_gap_eV": 0.9, "onset_of_direct_absorption_at_10_per_μm_eV": 2.46, "direct_absorption_at_589_nm_per_μm": 0.31, "efficiency_of_an_ideal_solar_cell_0.5_μm_thick_by_direct_absorption_percent": 11.4}, "measured": ["Measured on HfSSe (CdI2 type, P-3m1): electronic permittivity 9.8 (in the basal plane, 298 K, infrared reflectance)."], "ground_state": {"method": "r²SCAN+rVV10", "program": "dft", "energy_above_hull_meV_per_atom": 2, "magnetic_order": "none"}, "notes_on_the_results": {"notes": ["Every transition is moved up by 0.41 eV, which makes the least direct gap 1.61 eV, as in HSE06. The band gap in HSE06 is 1.43 eV, and without phonons nothing is absorbed between the two.", "The transition across r²SCAN+rVV10's least direct gap, at Γ, is forbidden or nearly so: its Kane energy 2|p|²/m is under 0.01 eV. The first transition at that point whose mean Kane energy is 1 eV or more lies 0.75 eV higher.", "Direct absorption that is under 1 per μm, but can still matter in a thick piece, begins at the least direct gap of 1.61 eV.", "Some polarisation reaches 1 per μm at 2.25 eV, and at 2.35 eV all of them do, a spread of 0.09 eV. The first polarisation lies at 43° from c and the last along b, 90° apart.", "Up to 9 eV, the mean ε₂, smoothed, has peaks of 18 at 3.0 eV and 8.8 at 6.2 eV.", "Light of 589 nm lies above the direct gap, so the index there is the real part of a complex one, which we haven't tested and which can change fast with the wavelength. The mean index rises by 1.0371 from 656 to 486 nm, for an Abbe number of 2.5, which doesn't count, since the crystal absorbs at or near those wavelengths.", "Sunlight (AM1.5G) offers 31.5 mA/cm² above the band gap of 1.43 eV, of which a film 500 nm thick on a mirror, with no reflection at its front, absorbs 11.2 by direct transitions. With only the radiative loss of a perfect absorber with that gap, a film's efficiency would be 11.4%.", "Spin–orbit coupling, which is left out, narrows the least direct gap by 0.12 eV, and may move the onsets by as much.", "The remaining notes are on the crystal's structure and ground state.", "At its size, the gap in r²SCAN+rVV10 is typically 20 to 40% too narrow, by our tests, and can be under half the real one."]}, "run_times": {"this_property": ["HSE06 single point with band energies (6 atoms, 108 k-points, bands at 7 k-points): 36 s on 16 vCPUs (AMD EPYC).", "r²SCAN+rVV10 single point with independent-particle optics, 2 runs (6 atoms, 120 k-points): 16 s (1 k-point for the optics, 20 empty bands) and 4.9 min (38 empty bands) on 4 vCPUs (AMD EPYC).", "Together these used 30 vCPU-minutes."]}}